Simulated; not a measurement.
{"formula": "Mn2Co4Ga2C", "space_group": "I4/mmm", "property": "plasma frequency and Fermi velocity", "method": {"name": "r²SCAN", "program": "The DFT code and BoltzTraP2 26.3.1", "known_error": "In our tests on 28 metals, its plasma frequencies missed the measured ones by 13% in the median and were mostly too high, most of all in the magnets Fe and FeSn, at 1.7 and 2.6 times the measured."}, "notes": ["BoltzTraP2 interpolated the bands from 452 irreducible k-points. The sums over the Fermi surface are at 300 K, without spin–orbit coupling. The plasma frequency is Drude's, unscreened. All electrons are taken to have one mean free path λ, which isn't calculated. Correlations that make electrons heavier are left out.", "These are the figures of the magnetic order that is given, and can change much with that order.", "The remaining notes are on the crystal's structure and ground state.", "r²SCAN puts the magnetic metals Cr, Fe and Co too low in energy beside many of their compounds, so one that has been made can seem unstable, most of all where that element is among its competing phases.", "r²SCAN can give a metal moments that are too large, or that the real one lacks, and can choose the wrong order."], "structure": {"cell": {"a": 5.575, "c": 6.509}, "sites": [["Mn", "4e", 0, 0, 0.2889], ["Co", "8h", 0.2439, 0.2439, 0], ["Ga", "4d", 0, 0.5, 0.25], ["C", "2a", 0, 0, 0]], "relaxed_in": "r²SCAN", "starting_structure": "a calculated one from the Alexandria database"}, "values": {"plasma_frequency_eV": 3.35, "rms_fermi_velocity_1e5_m_per_s": 5.03, "resistivity_times_mean_free_path_1e-16_ohm_m2": 23.6, "lowest_plasma_frequency_eV": 3.19, "highest_plasma_frequency_eV": 3.43, "resistivity_times_mean_free_path_along_best_axis_1e-16_ohm_m2": 23.4, "resistivity_times_mean_free_path_along_worst_axis_1e-16_ohm_m2": 24.1, "spin_polarisation_of_current_percent": 100}, "ground_state": {"method": "r²SCAN", "program": "dft", "energy_above_hull_meV_per_atom": 37, "magnetic_order": "ferromagnetic"}, "notes_on_the_results": {"notes": ["The plasma frequency is 3.43 eV in the ab plane and 3.19 along c, with a root mean square of 3.35.", "The resistivity times λ is 23.4 × 10⁻¹⁶ Ω m² in the ab plane and 24.1 along c, with a harmonic mean of 23.6.", "The mean plasma frequency is 3.35 eV for the majority spin and 0.14 eV for the minority spin, which add in squares. In these sums the two spins have 0.19 and 0.00 states per eV and atom. With one relaxation time, the current's spin polarisation is 100%, in favour of the majority spin."]}, "run_times": {"this_property": ["r²SCAN single point with band energies, 5 runs (9 atoms, 10×10×10 k-mesh, spin-polarised): from 12 s (bands at 75 k-points) to 26 s (bands at 320 k-points) on 16 vCPUs (AMD EPYC), summing to 94 s.", "BoltzTraP2, band interpolation and Boltzmann transport, 3 runs (9 atoms): from 8 s (7 bands, 75 irreducible k-points) to 9 s (7 bands, 452 irreducible k-points) on 4 vCPUs (Intel Xeon), summing to 25 s.", "Together these used 27 vCPU-minutes."]}}